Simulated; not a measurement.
{"property": "capture of carriers at a defect's level", "host": "monoclinic HfO₂", "formula": "HfO2", "space_group": "P2_1/c", "defect": "N on a site of O next to an interstitial H", "symbol": "N_O–H_i", "level": "(+3/+2)", "lies_on": "site 2 of O's 2 kinds (3 Hf at a mean 2.08 Å in the crystal)", "method": "Every value is calculated by DFT, and not measured, in our plane-wave PAW DFT code. Each is under its method's name: the screened hybrid HSE06; DD-r²SCAN, which is r²SCAN with a share of 1/ε∞ = 0.22 of unscreened exact exchange; the middle-range hybrid HISS; or plain r²SCAN, whose gap is too narrow. The cell has 144 sites, on r²SCAN's lattice, with one mean-value k-point and smooth cutoffs centred on 510 eV (HSE06 and HISS) and 540 eV (DD-r²SCAN and r²SCAN). Each charge's start came from a search of many sites, shapes and spins in r²SCAN and HSE06, on an earlier build. HSE06 relaxed those starts. To find two states that a downhill path joins, one charge's structure is then given the other charge and relaxed. Each method relaxed both states at those spins, and followed each along the line through the minima, with closed shells kept unpolarised. Lower electronic states were searched for at both minima's structures, and not at the other points. The points take a looser SCF tolerance than the default, which moved a test's energy by under 0.2 meV. Where the carrier leaves its orbital on the defect, the difference of the two curves is extended as a straight line. Levels have Kumagai and Oba's correction (Phys. Rev. B 89, 195205), and count from that method's own band edges. The ions beyond the cell are added, as a second vibration that a point charge displaces, to the relaxation energies, Huang–Rhys factors, light, barriers and cross-sections. Cross-sections follow Alkauskas, Yan and Van de Walle (Phys. Rev. B 90, 075202), on each method's anharmonic curves. All take HSE06's electron–phonon coupling with the bands within 26 meV of the edge, uncorrected for the cell's charge, and a point charge's Sommerfeld factor at HSE06's harmonic mean mass. That analysis is by our own code. There is no spin–orbit coupling, dispersion term, vibrational entropy or narrowing of the gap by vibrations.", "lab_check": {"result": "This kind missed most of the marks that were set before it was compared with measurements. Only its levels passed. The figures are HSE06's, mostly for Si, Ge and GaN, and no gate oxide or silicon nitride was checked.", "levels": "Passed in HSE06 and DD-r²SCAN, and missed in the other two. 55 of 57 were found, and missed by 0.13 eV on average (10% of the gap), and by up to 0.67. DD-r²SCAN's missed by 0.13, HISS's by 0.18 and r²SCAN's by 0.28. Differences within a host missed by 0.14 eV, which is 90% of their mean size, though those over 0.2 eV had the right sign in 93% of pairs. The only three in oxides (Ga₂O₃ and ZnO) were all about 0.4 eV too shallow (34 to 71% of their depth). HSE06's gaps of GaN and AlN are 8% too narrow, and the other hybrids' 5 to 16% too wide. Oxides' gaps may be further off.", "relaxation_energies": "Missed. 20 were too large by 0.17 eV on average (53% of the measured mean), as an offset and not a factor, and the other hybrids' were larger still. In GaN about 0.07 eV of that comes from how the measured ones are defined. Changes within a host were good to 28%, and those over 0.1 eV had the right sign in 96% of pairs. Ten phonon energies were 37% too low, largely as they leave out the ions beyond the cell.", "light": "Missed. All 16 energies were too low, by 0.45 eV on average (17%; DD-r²SCAN's missed by 12% and HISS's by 11%) and by up to 1.3 in ZnO, though changes over 0.2 eV within a host all had the right sign. Ten widths in GaN were within 11% on average, but their order was unreliable.", "cross_sections": "Missed badly. 30 of 44 got a value. The 16 that release under three times their relaxation energy were off by a median factor of 10, and by up to 10⁵. The other 14 were off by a median factor of about 6,000, and by up to 10¹⁰ or more, nearly all too low, as were all 7 at attractive centres.", "barriers": "Missed. The cross-sections' own had a value for only 11, which missed by 0.02 eV on average, or as much as their size. Of the 16 classical barriers on the curves, 8 were under 0.1 eV, and the rest were 0.12 to 2.3 eV. So a high barrier or a small cross-section here doesn't show that the real capture is slow."}, "known_error": "A random sample, of 69 levels of 25 defects, was repeated in HSE06 in a cell about twice as large, at one k-point. In gaps over 2 eV the levels moved by 0.3% of the gap on average, the relaxation energies by 1.5% of their mean and the barriers by 5% of theirs. In narrower gaps those were 1.3%, 7% and 27%, the last mostly in a few cases. Cross-sections typically moved under twofold, but at worst by over 10⁵ (in Ge). By the later, fuller set of those repeats, about one in nine distances between the minima, and one in seven Huang–Rhys factors, moved by 10% or more. Searching 26 crossings in all coordinates changed their barriers by about 20% of their mean, and lowered 5 by over 0.1 eV. In a small cell, VASP's HSE06 repeated 172 sums of the two relaxation energies to 0.3% of their mean in the wider gaps, and to 0.5% in the narrower. In one more it ended in another electronic state, and was 55% higher. A barrier that rests on an extended curve is rough. Searching 61 defects again, with three times the random moves, found a lower state at 7 of their 183 stable charges (4%).", "definitions": "Q is the mass-weighted distance along the straight line from the higher charge's minimum (x = 0) to the lower's (x = 1). A charge's relaxation energy is its energy at the other's structure above its own minimum. Its phonon energy is from the cell's curvature along Q about that minimum, and its Huang–Rhys factor counts the phonons in its relaxation. A barrier on the curves is the least classical energy at which the two states meet, with the carrier at its band's edge. Tunnelling or a crossing off the line can make a real activation energy far lower, and a repulsive centre's field adds to it. Marcus's is (released − λ)²/4λ, for the mean relaxation energy λ, where the two are within twofold. A capture is inverted if it releases more than the final charge's relaxation energy. Light's energies are vertical ones, between the level and that band's edge. They're given where they lie in the gap and both charges keep the carrier on the defect, and don't show that it glows. A width is at half height, for a Gaussian. It takes one vibration along the line for all those in the cell, and so is narrower than they would give wherever soft and stiff ones both take part. A cross-section is for direct capture by many phonons alone, into one final structure, and is the coefficient over √(3kT/m), with the density-of-states mass. It leaves out capture through excited or hydrogen-like states, other vibrations, Auger capture and light, so a real one can be far larger. The carrier is taken to be in its band, though many oxides trap holes by themselves. A host's atom between the sites, with an empty site beside it, has sometimes just swung aside by about 1 Å, with its bonds whole. A small v is a vacancy.", "notes_with_values_in_HSE06_unless_they_name_another_method": ["In this host HSE06 traps a hole with no defect, about 0.11 eV from its band's edge. So a defect binds one only by as much as its level is deeper than that.", "Some of these results are doubtful; see the notes after them."], "band_gap_eV": {"HSE06": 5.72, "DD-r²SCAN": 6.58, "HISS": 6.58, "r²SCAN": 4.59}, "level_above_valence_band_eV": {"HSE06": 1.94, "DD-r²SCAN": 2.45, "HISS": 2.59, "r²SCAN": 1.15}, "distance_between_the_minima_u½Å": {"HSE06": 4.8, "DD-r²SCAN": 4.7, "HISS": 4.58, "r²SCAN": 4.75}, "longest_move_of_an_atom_Å": {"HSE06": 0.45, "DD-r²SCAN": 0.43, "HISS": 0.4, "r²SCAN": 0.45}, "part_of_each_relaxation_energy_from_ions_beyond_the_cell_eV": 0.28, "states": [{"charge": 3, "net_spin_μB": 1, "structure_in_HSE06": "One H lies between the sites, with 1 O at 0.97 Å. One N lies 0.91 Å from a 3-fold site of O, with 1 O at 1.38 Å and 2 Hf at 2.14 to 2.24 Å. Those two atoms are 3.38 Å apart.", "relaxation_is_a_rough_one_from_an_extended_curve_in": "r²SCAN", "relaxation_energy_eV": {"HSE06": 1.72, "DD-r²SCAN": 1.76, "HISS": 1.78, "r²SCAN": 1.56}, "phonon_energy_meV": {"HSE06": 23, "DD-r²SCAN": 23, "HISS": 24, "r²SCAN": 22}, "Huang_Rhys_factor": {"HSE06": 67.0, "DD-r²SCAN": 67.0, "HISS": 66.0, "r²SCAN": 61.0}}, {"charge": 2, "net_spin_μB": 0, "structure_in_HSE06": "One H lies between the sites, with 1 O at 0.97 Å. One N lies between the sites, with 1 O at 1.50 Å and 3 Hf at 2.13 to 2.46 Å. A 3-fold site of O is empty, 2.68 Å from the H and 1.26 Å from the N. Those two atoms are 3.77 Å apart.", "relaxation_energy_eV": {"HSE06": 1.32, "DD-r²SCAN": 1.35, "HISS": 1.36, "r²SCAN": 1.27}, "phonon_energy_meV": {"HSE06": 24, "DD-r²SCAN": 24, "HISS": 24, "r²SCAN": 24}, "Huang_Rhys_factor": {"HSE06": 47.0, "DD-r²SCAN": 48.0, "HISS": 48.0, "r²SCAN": 45.0}}], "electron_capture": {"reaction": "N_O–H_i(+3) + e⁻ → N_O–H_i(+2)", "centre": "attractive", "energy_released_eV": {"HSE06": 3.78, "DD-r²SCAN": 4.13, "HISS": 3.98, "r²SCAN": 3.44}, "barrier_on_the_curves_eV": {"HSE06": "over 2.5", "DD-r²SCAN": "over 2.5", "HISS": "over 2.5"}, "Marcus's_barrier_eV": {"HSE06": 0.84, "DD-r²SCAN": 1.07, "HISS": 0.92, "r²SCAN": 0.72}, "emitted_light_eV": {"HSE06": 2.46, "DD-r²SCAN": 2.78, "HISS": 2.62, "r²SCAN": 2.17}, "its_width_at_0_K_eV": {"HSE06": 0.45, "DD-r²SCAN": 0.46, "HISS": 0.47, "r²SCAN": 0.44}, "absorbed_light_that_frees_the_carrier_eV": {"HSE06": 5.5, "DD-r²SCAN": 5.89, "HISS": 5.76}, "doubts_on_the_cross_section": "An attractive centre often captures much faster through its hydrogen-like states.", "direct_multiphonon_cross_section_at_300_K_cm²": {"HSE06": "under 1e-24", "DD-r²SCAN": "under 1e-24", "HISS": "under 1e-24", "r²SCAN": "under 1e-24"}, "in_HSE06": {"coupling_eV_per_u½Å": 0.048, "coupling_taken_at": "N_O–H_i(+2)", "Sommerfeld_factor_at_300_K": 31.0}}, "hole_capture": {"reaction": "N_O–H_i(+2) + h⁺ → N_O–H_i(+3)", "centre": "repulsive", "energy_released_eV": {"HSE06": 1.94, "DD-r²SCAN": 2.45, "HISS": 2.59, "r²SCAN": 1.15}, "barrier_rests_on_an_extended_curve_in": "HSE06, DD-r²SCAN and r²SCAN", "barrier_on_the_curves_eV": {"HSE06": 0.01, "DD-r²SCAN": 0.07, "HISS": 0.09, "r²SCAN": 0.03}, "Marcus's_barrier_eV": {"HSE06": 0.03, "DD-r²SCAN": 0.13, "HISS": 0.17, "r²SCAN": 0.01}, "emitted_light_eV": {"HSE06": 0.22, "DD-r²SCAN": 0.69, "HISS": 0.81}, "its_width_at_0_K_eV": {"HISS": 0.59}, "absorbed_light_that_frees_the_carrier_eV": {"HSE06": 3.26, "DD-r²SCAN": 3.8, "HISS": 3.96, "r²SCAN": 2.42}, "doubts_on_the_cross_section": "A point charge overstates the repulsion of so heavy or weakly screened a carrier.", "direct_multiphonon_cross_section_at_300_K_cm²": {"HSE06": 1e-20, "DD-r²SCAN": 1.5e-21, "HISS": 8.2e-22, "r²SCAN": 4e-21}, "its_range_among_the_hybrids_in_decades": 1.1, "in_HSE06": {"coupling_eV_per_u½Å": 0.005, "coupling_taken_at": "N_O–H_i(+3)", "Sommerfeld_factor_at_300_K": 6.9e-06, "coefficient_at_300_K_cm³_per_s": 6.7e-14, "cross_section_cm²": {"150 K": 2.9e-22, "450 K": 5e-20}, "its_activation_energy_near_300_K_eV": 0.11}}, "agreement_between_methods": {"the_level_lies": {"in the gap's lower half": "HSE06, DD-r²SCAN, HISS and r²SCAN"}, "the_lower_barrier_on_the_curves_is": {"the hole's": "HSE06, DD-r²SCAN, HISS and r²SCAN"}, "the_electron's_capture_is": {"inverted": "HSE06, DD-r²SCAN, HISS and r²SCAN"}, "the_hole's_capture_is": {"inverted": "HSE06, DD-r²SCAN and HISS", "not inverted": "r²SCAN"}, "range_of_λ_among_the_hybrids_as_percent_of_its_mean": 3}, "atoms_in_HSE06": {"orbital_that_takes_the_carrier": "By Löwdin's projections at x = 0.5 and one k-point, which can make like atoms differ, it has 64% on N1 (mostly p) and 9% on O2 (mostly p), and 2% on the half of the atoms that is furthest from the defect.", "bonds_and_near_distances_that_change_most_Å_from_+3_to_+2": ["Hf5–N1 3.085 → 2.465", "Hf5–O2 2.271 → 2.119", "Hf5–O9 2.102 → 2.240", "Hf6–O2 2.258 → 2.129", "O2–N1 1.378 → 1.501", "O2–Hf1 2.273 → 2.168"], "columns": "atom | place at x = 0, in Å from the defect's middle | move to x = 1, in Å | moments at x = 0 and 1, in μB | Bader charges likewise", "nearest_atoms": ["N1 | 0.04 -0.88 1.44 | -0.23 -0.21 0.32 | 0.68 0.00 | -0.51 -0.97", "H1 | -0.04 0.88 -1.44 | -0.01 0.01 0.00 | 0.00 0.00 | 0.60 0.60", "O1 | 0.37 0.07 -1.78 | 0.00 0.01 -0.01 | 0.00 0.00 | -1.34 -1.34", "O2 | -0.11 -0.45 2.74 | -0.09 0.26 0.22 | 0.14 0.00 | -0.90 -0.99", "O3 | 0.98 2.48 -1.07 | 0.02 0.02 -0.02 | 0.00 0.00 | -1.37 -1.37", "Hf1 | -1.30 0.77 1.24 | 0.07 -0.08 0.04 | 0.02 0.00 | 2.70 2.69", "O4 | -1.34 2.12 -2.76 | 0.01 0.00 0.00 | 0.00 0.00 | -1.41 -1.41", "Hf2 | 1.88 -2.03 0.89 | -0.14 0.06 0.07 | 0.02 0.00 | 2.75 2.75", "Hf3 | 2.32 1.06 -1.77 | 0.01 0.01 -0.01 | 0.00 0.00 | 2.77 2.77", "O5 | -1.83 2.12 -0.19 | 0.02 -0.03 0.00 | 0.00 0.00 | -1.40 -1.41", "O6 | 2.50 -0.52 2.23 | -0.03 0.03 0.02 | 0.01 0.00 | -1.39 -1.39", "O7 | 0.53 1.67 1.54 | 0.06 -0.01 -0.04 | 0.03 0.00 | -1.36 -1.37", "Hf4 | -0.30 0.63 -4.04 | 0.01 0.01 0.00 | 0.00 0.00 | 2.77 2.77", "O8 | -2.13 -0.43 -0.36 | 0.03 -0.02 0.00 | 0.00 0.00 | -1.41 -1.41", "Hf5 | -1.65 -1.66 3.90 | 0.11 0.02 -0.15 | 0.01 0.00 | 2.78 2.76", "Hf6 | 1.42 1.06 3.41 | 0.01 0.03 0.01 | 0.02 0.00 | 2.77 2.77", "O9 | -2.66 -3.10 5.06 | 0.01 -0.01 -0.03 | 0.00 0.00 | -1.40 -1.41"]}, "curves_in_HSE06": {"columns": "x | Q in u½Å | the cell's energy in eV above its own minimum, of N_O–H_i(+3) | of N_O–H_i(+2). Brackets mark a point that the curve leaves out, as one charge's electrons are changing their state there or before it, and a dash one that wasn't obtained.", "points": ["-1.31 | -6.31 | 2.616 | 4.986", "-0.98 | -4.71 | 1.414 | 3.578", "-0.65 | -3.12 | 0.607 | 2.495", "-0.32 | -1.51 | 0.140 | 1.652", "0.00 | 0.00 | 0.000 | 1.034", "0.25 | 1.20 | 0.088 | 0.634", "0.50 | 2.40 | 0.353 | 0.312", "0.75 | 3.60 | 0.801 | 0.087", "1.00 | 4.80 | 1.437 | 0.000", "1.33 | 6.37 | (2.379) | 0.199", "1.55 | 7.45 | – | 0.648", "1.77 | 8.49 | – | 1.459", "1.97 | 9.44 | – | 2.671"]}, "host_crystal": {"primitive_cell_Å": ["5.1136 0.0000 -0.0068", "0.0000 5.1816 0.0000", "-0.8647 0.0000 5.2237"], "supercell_matrix": [[-1, 2, -1], [1, 2, 1], [2, -1, -1]], "nearest_image_Å": 12.4, "means_over_directions_in_r²SCAN": {"optical_permittivity": 4.55, "static_permittivity": 17.6, "mean_longitudinal_optical_phonon_meV": 83}, "masses_of_one_band_and_valley_in_HSE06": {"electron": {"density_of_states": 1.6, "harmonic_mean": 1.3}, "hole": {"density_of_states": 3.1, "harmonic_mean": 2.7}}}, "notes_on_the_results": {"notes_with_values_in_HSE06_unless_they_name_another_method": ["N_O–H_i(+3) is never the lowest charge (a negative U), by at least 0.15 eV: +5 and +2 are equal at 0.98 eV from the valence band's edge.", "This N_O–H_i(+2) lies 1.11 eV above the lowest that was found at that charge, and so is metastable. The level between the two charges' lowest states is at 0.83 eV from the valence band's edge.", "In N_O–H_i(+2), N has left its site.", "In the search for starts this pair at +3 lay above its separated parts at every Fermi level, so there it isn't bound, and would last only while they can't move.", "In HSE06, DD-r²SCAN and HISS the bound on the electron's barrier holds only on this straight line. Two parabolas with the mean relaxation energy would cross at under half that height, so a bent path may be far lower."]}, "run_times": ["HSE06 relaxation and search for lower electronic states in our DFT code, 4 runs (145 atoms): 32 to 44 s each on one H200.", "HSE06 in our DFT code: both charges' relaxations, the points of both curves, and the searches for lower electronic states (145 atoms): 228 s on one H200.", "HSE06 relaxation of the perfect supercell, and band edges in the primitive cell, in our DFT code (144 atoms): 19 s on one H200.", "HSE06 electron–phonon couplings with the band edges in our DFT code (145 atoms): 198 s on one H200.", "DD-r²SCAN in our DFT code: both charges' relaxations, the points of both curves, and the searches for lower electronic states (145 atoms): 308 s on one H200.", "DD-r²SCAN relaxation of the perfect supercell, and band edges in the primitive cell, in our DFT code (144 atoms): 17 s on one H200.", "HISS in our DFT code: both charges' relaxations, the points of both curves, and the searches for lower electronic states (145 atoms): 296 s on one H200.", "HISS relaxation of the perfect supercell, and band edges in the primitive cell, in our DFT code (144 atoms): 49 s on one H200.", "r²SCAN in our DFT code: both charges' relaxations, the points of both curves, and the searches for lower electronic states (145 atoms): 906 s on 32 vCPUs (AMD EPYC).", "r²SCAN relaxation of the perfect supercell, and band edges in the primitive cell, in our DFT code (144 atoms): 20 s on 32 vCPUs (AMD EPYC)."]}